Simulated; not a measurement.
{"formula": "Sr2US4", "space_group": "Pbam", "property": "orbital make-up of the electronic states", "method": {"name": "r²SCAN+rVV10, with Löwdin's projections of the states", "program": "our DFT code", "known_error": "In our tests on 61 crystals, our DFT code and VASP agreed within 0.05 eV on a centre and 1 point on a share nine times in ten, but another choice of orbitals often changes a share by 10 to 60% of itself, and typically moves a centre by 0.1 eV, or by 0.3 for an early metal's d and 0.7 for a metal's p."}, "notes": ["Our DFT code projects the states on free atoms' orbitals, made orthogonal by Löwdin's method, and our own script averages over energy, so counts and shares are approximate.", "A shell's centre is the mean energy of the middle 80% of its filled states, over all its element's atoms, and its marks are the means around their 10% and 90% points. Its count includes its share of the bonds, so a formally empty shell has one too.", "Energies are from the valence-band top, and states are counted down to −12 eV, or −17 for U 6d and S 3p. A shell may have gaps between its marks, so its centre is a mean and needn't be a level. Weight in a distant band can pull a mark far out, and the centre too.", "In reality the 5f states of U are much changed by spin–orbit coupling and by correlation, which are left out, so their figures are only a rough guide.", "The shares of the highest filled and the lowest empty state are means over any states that are degenerate with them. Those within 0.3 eV can differ, since a flatter band nearby can outweigh that state.", "The rest of the states lies in shells that aren't named, such as most elements' outer s, or in no orbital, as between the atoms. Most metals' empty p shells aren't projected on, so their neighbours' counts and shares take in part of that weight.", "The empty d shell of Sr is projected on for the shares, and not for the counts.", "The d shells of Sr and U are wide enough to take in part of the neighbours' states, so their weight in the filled states can be too high.", "The remaining notes are on the crystal's structure and ground state.", "A partly filled 5f shell has several states in r²SCAN, and a calculation can end in one that is up to 0.1 eV per atom above the lowest, with another gap and another ranking of the magnetic orders.", "The ground state's moments on uranium are the spins alone, without the orbital moments that spin–orbit coupling brings. The real moments on uranium, and their order, may be quite different, or they may vanish.", "r²SCAN puts the filled 5f levels of uranium too high and the empty ones too low, so the real gap may be much wider than r²SCAN's.", "With spin–orbit coupling a gap in r²SCAN+rVV10 is usually too narrow, so it needn't be nearer the real one than the gap without.", "r²SCAN+rVV10 can choose the wrong magnetic order, or give one to a crystal that really has none."], "caution": "The crystal's structure or ground state is in some doubt; see the notes after the results.", "structure": {"cell": {"a": 7.336, "b": 11.992, "c": 4.227}, "sites": [["Sr", "4g", 0.0837, 0.3176, 0], ["U", "2b", 0, 0, 0.5], ["S", "4g", 0.2314, 0.0483, 0], ["S", "4h", 0.1346, 0.795, 0.5]], "relaxed_in": "r²SCAN+rVV10", "starting_structure": "a calculated one from the Alexandria database"}, "values": {"filled_shells": {"U 6d": {"electrons_per_atom": 2.3, "centre_eV": null, "lower_mark_eV": null, "upper_mark_eV": -2.7}, "U 5f": {"electrons_per_atom": 2.9, "centre_eV": -0.95, "lower_mark_eV": -2.7, "upper_mark_eV": -0.2}, "S 3p": {"electrons_per_atom": 4.9, "centre_eV": -2.93, "lower_mark_eV": -4.1, "upper_mark_eV": -2.0}}, "shares_within_0.3_eV_of_the_valence_band_top_percent": {"U 5f": 86, "S 3p": 9, "U 6d": 2, "Sr 4d": 2, "the rest": 1}, "shares_within_0.3_eV_of_the_conduction_band_bottom_percent": {"U 5f": 79, "S 3p": 10, "Sr 4d": 7, "U 6d": 1, "the rest": 3}, "shares_of_the_highest_filled_state_percent": {"U 5f": 84, "S 3p": 15, "the rest": 1}, "shares_of_the_lowest_empty_state_percent": {"U 5f": 81, "Sr 4d": 9, "S 3p": 7, "the rest": 2}, "other_spins_edge_below_the_valence_band_top_eV": 1.57, "other_spins_edge_above_the_conduction_band_bottom_eV": 0.91, "top_and_bottom_have_opposite_spins": false}, "ground_state": {"method": "r²SCAN+rVV10", "program": "our DFT code", "energy_above_hull_meV_per_atom": 13, "magnetic_order": "ferromagnetic", "kind_of_order_is_decided_in_this_method": false}, "notes_on_the_results": {"notes": ["Part of U 6d lies far down, among the s bands, which pull its lower mark down to −12.7 eV, and can pull its centre too, which comes out at −5.01 eV, so neither is given as a value.", "The remaining notes are on the crystal's structure and ground state.", "The magnetic order is undecided, since the lowest states are too close to rank with confidence.", "The gap depends on the order: in r²SCAN+rVV10 and on the same k-points, another state, with opposed spins and no net moment, has a gap that is 0.05 eV wider."]}, "run_times": {"this_property": ["Our DFT code, r²SCAN+rVV10 single point with density of states, 2 runs (14 atoms, 84 k-points, 520-point k-mesh for the density of states, spin-polarised): 56 s to 2.5 min each on 16 vCPUs.", "Of these, the runs added for the analysis of the shells (methods run: r²SCAN+rVV10) used 15 vCPU-minutes.", "Of these, the runs added for the analysis of the band edges (methods run: r²SCAN+rVV10) used 41 vCPU-minutes.", "A calculation may also rest on runs that weren't added for it."]}}